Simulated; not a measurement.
{"formula": "Am(OH)3", "space_group": "P6_3/m", "property": "magnetic ground state among collinear orders", "method": {"name": "r²SCAN", "program": "dft", "known_error": "On compounds of Ce, Yb and the actinides in our tests, it told rightly whether a magnet has a net moment or is an antiferromagnet in 29 of 41, and gave moments to 30 of 43 that have no magnetic order."}, "notes": ["The moments are spins alone, and a site's is that within a sphere whose radius is about 0.4 of its atom's shortest bond.", "The values with spin–orbit coupling rest on a further run, with no atom moved and the spins started along c. All the others leave it out.", "Nearly all the compounds of Am from which the hull is built are copies of like elements' compounds, so a missing competing phase is likelier than usual.", "A partly filled 5f shell has several states in r²SCAN, and a calculation can end in one that is up to 0.1 eV per atom above the lowest, with another gap and another ranking of the magnetic orders. In our tests against measurement, r²SCAN bound trivalent americium too weakly, by about 0.8 eV for each Am atom, and tetravalent by 0.4. So it can make americium divalent where it really isn't.", "The moments on americium are the spins alone, without the orbital moment. In trivalent americium, the usual kind, the orbital moment cancels the spin, so americium may really have no moment.", "r²SCAN puts the filled 5f levels of americium too high and the empty ones too low, so the real gap may be much wider than r²SCAN's, as it was by 1.5 to 2 eV in our tests of three dioxides.", "The ground state's two gaps alone don't show whether spin–orbit coupling has inverted the bands.", "With spin–orbit coupling a gap in r²SCAN is usually too narrow, unless the bands are inverted, so it needn't be nearer the real one than the gap without."], "caution": "Some of these results are doubtful; see the notes after them.", "values": {"magnetic_order": "antiferromagnetic", "kind_of_order_is_decided_in_this_method": true, "net_moment_μB_per_formula_unit": 0.0, "site_moments_μB": {"Am": [5.56, -5.56]}, "with_spin_orbit": {"sizes_of_spin_moments_μB": {"Am": 5.38}}, "without_it_on_the_same_k_points": {"sizes_of_spin_moments_μB": {"Am": 5.56}}, "list_of_orders_from_another_structure_or_filling": [{"order": "the ground state's order (spins opposed in none of the Am–Am pairs at 3.69 Å, 2/3 at 4.15 Å and 2/3 at 6.44 Å)", "energy_meV_per_magnetic_atom": -76}, {"order": "spins opposed in none of the Am–Am pairs at 3.69 Å, 1/3 at 4.15 Å and 2/3 at 6.44 Å", "energy_meV_per_magnetic_atom": -75}, {"order": "spins opposed in half of the Am–Am pairs at 3.69 Å, 5/12 at 4.15 Å and 2/3 at 6.44 Å", "energy_meV_per_magnetic_atom": -74}, {"order": "spins opposed in all of the Am–Am pairs at 3.69 Å, half at 4.15 Å and 2/3 at 6.44 Å", "energy_meV_per_magnetic_atom": -71}, {"order": "parallel spins", "energy_meV_per_magnetic_atom": 0}]}, "structure": {"cell": {"a": 6.421, "c": 3.727}, "sites": [["Am", "2c", "1/3", "2/3", 0.25], ["O", "6h", 0.3922, 0.0824, 0.25], ["H", "6h", 0.274, 0.1329, 0.25]], "relaxed_in": "r²SCAN", "starting_structure": "a guess, made by putting other elements into another crystal's structure, with its cell estimated from like compounds, by learned potentials and a fit to DFT's volumes"}, "ground_state": {"method": "r²SCAN", "program": "dft", "energy_above_hull_meV_per_atom": 0}, "notes_on_the_results": {"notes": ["By their coarse meshes of k-points, the list's energies can be several meV off.", "Spins are parallel out to 3.73 Å, and opposed in 2/3 of the Am–Am pairs at 4.15 Å. The spins form alternating (110) layers, 3.2 Å apart.", "This is the lowest state found from eight collinear starts. The list's distances and energies, per Am, are from rougher runs with fewer k-points, on the structure to which parallel spins first relaxed. With the two compared states relaxed and with the full k-points, this state lies 2.3 meV per Am below parallel spins. The list leaves out further states, from −29 up. In the list, the state at 0 is a metal.", "Parallel spins gain 97 meV per Am by a distortion that changes the crystal's symmetry, to which an opposed order led, and the comparison allows for that. Much of that gain may come from another filling of the f orbitals, and not from the atoms' moves.", "In its magnetic order, a distortion strains the crystal by up to 0.7% and shifts atoms by up to 0.06 Å, which is averaged out in the structure that is given. Before that averaging, Am has 9 O at 2.48 to 2.53 Å.", "The list is from before parallel spins gained 97 meV per Am, so its differences hold much of that gain, and aren't couplings of the spins."]}}